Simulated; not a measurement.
{"formula": "CrMn2CuN", "space_group": "P-4m2", "property": "orbital make-up of the electronic states", "method": {"name": "r²SCAN, with Löwdin's projections of the states", "program": "our DFT code", "known_error": "In our tests on 61 crystals, our DFT code and VASP agreed within 0.05 eV on a centre and 1 point on a share nine times in ten, but another choice of orbitals often changes a share by 10 to 60% of itself, and typically moves a centre by 0.1 eV, or by 0.3 for an early metal's d and 0.7 for a metal's p."}, "notes": ["Our DFT code projects the states on free atoms' orbitals, made orthogonal by Löwdin's method, and our own script averages over energy, so counts and shares are approximate.", "A shell's centre is the mean energy of the middle 80% of its filled states, over all its element's atoms, and its marks are the means around their 10% and 90% points. Its count includes its share of the bonds, so a formally empty shell has one too.", "What a shell has below the lowest energy that is counted, as in the 2s bands of N, O and F, is left out, so its count can be short.", "Energies are from the Fermi level, and states are counted down to −12 eV. A shell may have gaps between its marks, so its centre is a mean and needn't be a level. Weight in a distant band can pull a mark far out, and the centre too.", "Densities of states are of both spins, and are converged to about 5%, except beside narrow peaks and in dips. Those at the Fermi level are averaged over about 0.1 eV, so beside a steep edge they take in its tail.", "The rest of the states lies in shells that aren't named, such as most elements' outer s, or in no orbital, as between the atoms. Most metals' empty p shells aren't projected on, so their neighbours' counts and shares take in part of that weight.", "The remaining notes are on the crystal's structure and ground state.", "r²SCAN can give a metal moments that are too large, or that the real one lacks, and can choose the wrong order.", "r²SCAN's large moments on Mn made several metals' volumes over 5% too large in our tests."], "caution": "The crystal's structure or ground state is in some doubt; see the notes after the results.", "values": {"filled_shells": {"Cr 3d": {"electrons_per_atom": 5.0, "centre_eV": -2.37, "lower_mark_eV": -5.6, "upper_mark_eV": -0.9}, "Mn 3d": {"electrons_per_atom": 5.5, "centre_eV": -3.29, "lower_mark_eV": -5.8, "upper_mark_eV": -1.2}, "Cu 3d": {"electrons_per_atom": 9.7, "centre_eV": -3.19, "lower_mark_eV": -4.0, "upper_mark_eV": -2.3}, "N 2p": {"electrons_per_atom": 4.3, "centre_eV": -6.24, "lower_mark_eV": -7.8, "upper_mark_eV": -2.7}}, "states_at_the_fermi_level_per_eV_per_atom": 0.34, "mean_states_per_eV_per_atom_in_ranges_from_the_fermi_level": {"−1.5 to 0 eV": 0.53, "−0.3 to 0 eV": 0.3, "0 to 0.3 eV": 0.39, "0 to 1.5 eV": 0.61}, "shares_at_the_fermi_level_percent": {"Mn 3d": 41, "Cr 3d": 30, "Cu 3d": 5, "N 2p": 3, "the rest": 21}, "states_at_the_fermi_level_per_eV_per_atom_of_its_element": {"Cr 3d": 0.5, "Mn 3d": 0.35, "Cu 3d": 0.09, "N 2p": 0.044}}, "structure": {"cell": {"a": 3.926, "c": 3.932}, "sites": [["Cr", "1a", 0, 0, 0], ["Mn", "2g", 0, 0.5, 0.4617], ["Cu", "1b", 0.5, 0.5, 0], ["N", "1d", 0, 0, 0.5]], "relaxed_in": "r²SCAN", "starting_structure": "a calculated one from the Alexandria database"}, "ground_state": {"method": "r²SCAN", "program": "our DFT code", "energy_above_hull_meV_per_atom": 99, "magnetic_order": "antiferromagnetic", "kind_of_order_is_decided_in_this_method": false}, "notes_on_the_results": {"notes": ["Within 1.5 eV of the Fermi level the density of states, per eV and atom and averaged over about 0.1 eV, is highest (1.24) at the lower end of that range. Within 1.5 eV of the Fermi level it is lowest (0.26) at +0.35 eV.", "The remaining notes are on the crystal's structure and ground state.", "The crystal's relaxation began in space group P4/mmm with 5 atoms in the primitive cell, and didn't keep that symmetry.", "The magnetic order is undecided, since the runs disagree on how the lowest states rank."]}, "run_times": {"this_property": ["Our DFT code, r²SCAN single point with density of states (10 atoms, 405 k-points, 2,601-point k-mesh for the density of states, spin-polarised): 32 s on 16 vCPUs (AMD EPYC)."]}}